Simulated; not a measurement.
{"material": "amorphous Ge₃₁Te₃₇Se₃₂", "nominal_atomic_percent": {"Ge": 31.0, "Se": 32.0, "Te": 37.0}, "how_its_cells_were_made": "A learned potential (a NEP) cooled 6 melts of about 100 atoms (starting temperature 1200 K) at 0.7 K/ps, under 0.3 GPa, and another, PET-MAD, annealed them. VASP, in r²SCAN+rVV10 without spin, then relaxed each glass's atoms and volume at 0 K. The melts were cooled under a load, which was chosen to bring six trial glasses near their measured densities. So fast a quench leaves more disorder than a real glass has, and the composition may really crystallise or unmix.", "cells": 6, "density": {"method": "The volume that VASP's r²SCAN+rVV10 gave after the learned potential's quench.", "known_error": "It was about 4% under the measured density in 32 chalcogenide glasses and films.", "g_per_cm3": 4.9}, "thermal_conductivity": {"method": "Calculated by the harmonic theory of Allen and Feldman, in r²SCAN+rVV10 without spin, by our plane-wave PAW DFT code. That relaxed each cell's atoms again at its volume, to 0.003 eV/Å, and found its force constants by perturbation theory, at 300 eV and Γ. They were interpolated to 4×4×4 wavevectors, with the long-ranged forces of the Born charges. Those forces are left out in cell 3, where the filled and empty levels at that k-point, which may be a defect's, lie within 0.5 eV, and the levels there are smeared by 0.05 eV. A mode's diffusivity sums its couplings to the others by the heat flux, and we gave that sum's delta function a Gaussian's standard deviation of 0.33 to 0.34 meV, which is four spacings of the lower half of the modes. The modes have Bose–Einstein statistics, and the structure is frozen at every temperature. Anharmonicity, the long free paths of sound waves, any electrons' heat and a film's interfaces are left out.", "known_error": "It usually reads low, and it failed its check on changes. For about 35 chalcogenide glasses and films at room temperature, it gave a median of about 0.75 of the measured value, and 0.6 to 1.15 for eight in ten. Most bulk selenides read about 0.7, as did Ge₂Sb₂Te₅, the best-measured film, while one laboratory's films and two Te-rich glasses mostly read high. It followed the changes among bulk Ge–Ga–Se glasses, but among like tellurides it did worse than assuming none. Other temperatures are unchecked, and many such glasses soften or crystallise below 600 K.", "numerical_tests": "In tests on about ten chalcogenide cells, another k-point moved the value at 300 K by up to 4%, and the recommended 500 eV by about 1% at most. Leaving out the Born charges' forces lowered it by 2 to 6%. VASP's force constants, with our own sum, gave 7% more in one cell. Twice the atoms moved GeSe₂'s by −1 ± 3%.", "cautions": ["Some of these results are doubtful; see the notes after them."], "at_300_k_w_per_m_k": 0.132, "its_standard_error_over_the_cells": 0.004, "by_cell_at_300_k_w_per_m_k": {"1": 0.119, "2": 0.133, "3": 0.141, "4": 0.139, "5": 0.124, "6": 0.136}, "thermal_diffusivity_at_300_k_mm2_per_s": 0.107, "by_temperature_w_per_m_k": {"100 K": 0.122, "150 K": 0.128, "200 K": 0.13, "250 K": 0.131, "300 K": 0.132, "400 K": 0.133, "500 K": 0.133, "600 K": 0.133}, "notes_on_the_results": {"cautions": ["In cells 2 and 6, some interpolated modes away from Γ are imaginary, and are left out."]}}, "minimum_thermal_conductivity": {"method": "Cahill and Pohl's formula, for comparison, with the speeds of sound from Voigt's averages of VASP's r²SCAN+rVV10 elastic constants. For those a learned potential proposed how the ions follow a strain.", "known_error": "It reads high. For about 35 chalcogenides, the value at 300 K was a median 1.3 times the measured one, and 1.1 to 2.1 for eight in ten. Such cells' Young's moduli average about 14% under the measured ones, so the speeds are probably a little low.", "longitudinal_and_transverse_speeds_km_per_s": [2.24, 1.22], "at_300_k_w_per_m_k": 0.25, "at_high_temperature_w_per_m_k": 0.26}, "thermodynamics": {"method": "Our harmonic sums over the same r²SCAN+rVV10 modes of our DFT code, at constant volume.", "known_error": "They weren't checked against measurements. They leave out anharmonicity, expansion, the glass transition and the configurational entropy.", "heat_capacity_j_per_g_k": {"100 K": 0.193, "150 K": 0.224, "200 K": 0.239, "250 K": 0.247, "300 K": 0.251, "400 K": 0.256, "500 K": 0.258, "600 K": 0.26}, "vibrational_entropy_at_300_k_j_per_k_and_mole_of_atoms": 43.8, "zero_point_energy_mev_per_atom": 24.1}, "vibrations": {"method": "Our sums over the same harmonic r²SCAN+rVV10 modes and Allen–Feldman diffusivities of our DFT code, with the cells pooled. A participation ratio is 1 where all atoms share a mode's energy equally.", "known_error": "They weren't checked against measurements. In four cells of various glasses, VASP's wavenumbers agreed within about 5 cm⁻¹ (root mean square). So small a cell describes the lowest band poorly, and overstates a localised mode's participation ratio.", "columns": ["per cent of the modes", "their mean diffusivity in mm²/s", "per cent of the conductivity at 300 K", "their mean participation ratio at Γ", "per cent of the infrared intensity at Γ, by the Born charges of cells 1, 2, 4, 5 and 6"], "by_wavenumber_per_cm": {"0 to 20": [2.9, 0.46, 12.9, 0.36, 0.5], "20 to 40": [9.6, 0.275, 25.8, 0.42, 1.8], "40 to 60": [12.7, 0.188, 23.2, 0.43, 3.1], "60 to 80": [13.3, 0.141, 18.1, 0.44, 4.3], "80 to 100": [11.0, 0.091, 9.7, 0.4, 5.7], "100 to 120": [6.0, 0.056, 3.2, 0.26, 3.6], "120 to 140": [4.3, 0.026, 1.0, 0.17, 4.2], "140 to 160": [5.1, 0.022, 1.0, 0.13, 6.6], "160 to 180": [5.6, 0.016, 0.8, 0.11, 5.5], "180 to 200": [4.0, 0.009, 0.3, 0.08, 6.2], "200 to 220": [5.1, 0.017, 0.8, 0.08, 10.3], "220 to 240": [5.1, 0.019, 0.9, 0.09, 12.7], "240 to 260": [5.3, 0.024, 1.1, 0.11, 17.1], "260 to 280": [4.3, 0.017, 0.6, 0.08, 7.8], "280 to 300": [4.3, 0.013, 0.5, 0.08, 7.9], "300 to 320": [1.2, 0.005, 0.0, 0.06, 2.6]}}, "dielectric_response": {"method": "Perturbation theory in r²SCAN+rVV10 by our DFT code, on one shifted k-point, with the ions' part from the harmonic modes at Γ. One soft mode can dominate that part in a cell, so these are medians over cells 1, 2, 4, 5 and 6.", "known_error": "These weren't checked against measurements, and defect levels in a quenched cell's gap can inflate them. In 99 chalcogenide cells the electronic constant was a median 6% above that of a method in VASP, and the static one 9%. In cells 4, 5 and 6, the program warned that the k-points may be too few for this response.", "electronic_dielectric_constant": 10.5, "static_dielectric_constant": 19.2, "mean_born_charges_e": {"Ge": 2.23, "Se": -1.57, "Te": -0.53}}, "run_times": ["r²SCAN+rVV10 relaxation, perturbation theory with a field and Allen–Feldman sums in our DFT code, 5 runs (100 atoms): 1,479 to 3,520 s each on 16 vCPUs (AMD EPYC).", "r²SCAN+rVV10 relaxation, perturbation theory and Allen–Feldman sums in our DFT code (100 atoms): 1,021 s on 16 vCPUs (AMD EPYC)."]}